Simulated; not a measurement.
{"series": "Capture at the (+3/+2) level of defects on a site of O in bixbyite In₂O₃", "what_changes": "the atom that is put in", "about": "These values are gathered from the members' own records, and the series may have further members that aren't given here. A pair of members is compared in the methods that have both. The methods disagree on it if two put it in opposite orders, each by more than any stated margin, and it's otherwise too close to tell if one is within that margin. Signs are counted likewise. A percentage is null where the mean size is within the margin. Agreement between methods doesn't show that they're right.", "quantities": [{"quantity": "the level above the valence band, in eV", "methods_and_checks": ["DFT, in supercells of 120 to 224 sites, with the screened hybrid HSE06, r²SCAN with 1/ε∞ of exact exchange (DD-r²SCAN), the middle-range hybrid HISS and plain r²SCAN. Each has its own band edges and its own curves, along the line between the two charges' minima. A small v is a vacancy. HSE06's levels passed their lab check, missing 55 measured ones, mostly in Si, Ge and GaN, by 0.13 eV on average (10% of the gap), while HISS's and r²SCAN's failed it. HSE06's differences within a host missed by 0.14 eV, nearly their own mean size, its only three in oxides were about 0.4 eV too shallow, and no gate oxide or silicon nitride was checked."], "members": [{"member": "N_O", "HSE06": 1.27, "DD-r²SCAN": 1.79, "HISS": 1.79, "r²SCAN": 0.48}, {"member": "Br_O", "note": "Its own record has further notes. It's outside the gap in r²SCAN.", "HSE06": 0.34, "DD-r²SCAN": 0.61, "HISS": 0.77, "r²SCAN": -0.56}], "agreement": {"margin": 0.03, "all methods": {"on_each_member's_sign": {"agree": 1, "disagree": 1}, "on_each_pair's_order": {"agree": 1, "disagree": 0}}, "DD-r²SCAN against HSE06": {"on_each_member's_sign": {"agree": 2, "disagree": 0}, "on_each_pair's_order": {"agree": 1, "disagree": 0}, "mean_difference": 0.395, "mean_absolute_difference_as_percent_of_the_mean_size": 49.1, "mean_absolute_difference_in_changes_between_members_as_percent_of_their_mean_size": 26.9}, "HISS against HSE06": {"on_each_member's_sign": {"agree": 2, "disagree": 0}, "on_each_pair's_order": {"agree": 1, "disagree": 0}, "mean_difference": 0.475, "mean_absolute_difference_as_percent_of_the_mean_size": 59.0, "mean_absolute_difference_in_changes_between_members_as_percent_of_their_mean_size": 9.7}, "r²SCAN against HSE06": {"on_each_member's_sign": {"agree": 1, "disagree": 1}, "on_each_pair's_order": {"agree": 1, "disagree": 0}, "mean_difference": -0.845, "mean_absolute_difference_as_percent_of_the_mean_size": 105.0, "mean_absolute_difference_in_changes_between_members_as_percent_of_their_mean_size": 11.8}}}, {"quantity": "the mean of the two charges' relaxation energies, in eV", "methods_and_checks": ["DFT, in supercells of 120 to 224 sites, with the screened hybrid HSE06, r²SCAN with 1/ε∞ of exact exchange (DD-r²SCAN), the middle-range hybrid HISS and plain r²SCAN. Each has its own band edges and its own curves, along the line between the two charges' minima. A small v is a vacancy. These missed their lab check: 20 in HSE06, mostly in GaN, were too large by 0.17 eV on average (53% of their mean), as an offset and not a factor, though changes within a host were good to 28%."], "members": [{"member": "N_O", "note": "HSE06's and r²SCAN's rest on an extended curve.", "HSE06": 1.34, "DD-r²SCAN": 1.41, "HISS": 1.49, "r²SCAN": 1.12}, {"member": "Br_O", "note": "Its own record has further notes. HSE06's and r²SCAN's rest on an extended curve. In DD-r²SCAN the relaxation energy of Br_O(+3) is from a calculated point that the curves leave out, where the carrier has partly spread.", "HSE06": 1.88, "DD-r²SCAN": 2.0, "HISS": 2.25}]}, {"quantity": "the classical barrier to capturing an electron, in eV, where the level is in the gap and the curves give one under 2.5", "methods_and_checks": ["DFT, in supercells of 120 to 224 sites, with the screened hybrid HSE06, r²SCAN with 1/ε∞ of exact exchange (DD-r²SCAN), the middle-range hybrid HISS and plain r²SCAN. Each has its own band edges and its own curves, along the line between the two charges' minima. A small v is a vacancy. These missed their lab check: half of 16 in HSE06 were 0.12 to 2.3 eV where the measured activation energy is under 0.09, so a high one doesn't show that the real capture is slow."], "members": [{"member": "N_O", "note": "HSE06's, DD-r²SCAN's, HISS's and r²SCAN's rest on an extended curve.", "HSE06": 0.0, "DD-r²SCAN": 0.01, "HISS": 0.01, "r²SCAN": 0.0}, {"member": "Br_O", "note": "Its own record has further notes. HSE06's, DD-r²SCAN's and HISS's rest on an extended curve.", "HSE06": 0.01, "HISS": 0.05}]}, {"quantity": "the classical barrier to capturing a hole, in eV, where the level is in the gap and the curves give one under 2.5", "methods_and_checks": ["DFT, in supercells of 120 to 224 sites, with the screened hybrid HSE06, r²SCAN with 1/ε∞ of exact exchange (DD-r²SCAN), the middle-range hybrid HISS and plain r²SCAN. Each has its own band edges and its own curves, along the line between the two charges' minima. A small v is a vacancy. These missed their lab check: half of 16 in HSE06 were 0.12 to 2.3 eV where the measured activation energy is under 0.09, so a high one doesn't show that the real capture is slow."], "members": [{"member": "N_O", "HSE06": 0.0, "DD-r²SCAN": 0.04, "HISS": 0.02, "r²SCAN": 0.09}, {"member": "Br_O", "note": "Its own record has further notes."}]}]}